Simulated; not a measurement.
{"formula": "Ni3TeO6", "space_group": "R3", "property": "relaxed structure and ground state", "method": {"name": "optB86b-vdW", "program": "VASP 6.6.1", "in_general": "The crystal is relaxed with density functional theory in VASP, a plane-wave PAW code, using optB86b-vdW, a nonlocal van der Waals functional, with spin. DFT starts from a learned potential's guess (PET-MAD or PET-OMat) where that lies near the starting structure, and from the starting structure too where the guess goes far. A few collinear magnetic orders are tried wherever a moment survives, and the relaxation keeps the starting symmetry unless such an order lowers it. All this is at 0 K, for perfectly ordered crystals, without zero-point energy, spin–orbit coupling or a Hubbard U. VASP gives the energies, forces and stresses, and our own optimiser moves the atoms and the cell, with the stress corrected for the finite cutoff.", "caveats": ["This functional's exchange is a GGA's, which makes a magnetic insulator's gap far too narrow, or closes it. In our test rev-vdW-DF2 gave NiCl₂ 1.0 eV, where HSE06 gave 4.2."]}, "notes": ["This functional's exchange is a GGA's, which makes a magnetic insulator's gap far too narrow, or closes it. In our test rev-vdW-DF2 gave NiCl₂ 1.0 eV, where HSE06 gave 4.2."], "structure": {"cell": {"a": 5.113, "c": 13.814}, "sites": [["Ni", "3a", 0, 0, 0], ["Ni", "3a", 0, 0, 0.202], ["Ni", "3a", 0, 0, 0.4958], ["Te", "3a", 0, 0, 0.6955], ["O", "9b", 0.0282, 0.6727, 0.763], ["O", "9b", 0.0302, 0.367, 0.2658]], "relaxed_in": "optB86b-vdW", "starting_structure": "a measured one from the Crystallography Open Database", "before_relaxation": {"space_group": "R3", "cell": {"a": 5.109, "c": 13.767}, "sites": [["Ni", "3a", 0, 0, 0], ["Ni", "3a", 0, 0, 0.2017], ["Ni", "3a", 0, 0, 0.4939], ["Te", "3a", 0, 0, 0.6958], ["O", "9b", 0.032, 0.6917, 0.7659], ["O", "9b", 0.04, 0.3702, 0.2718]]}}, "values": {"volume_Å3_per_atom": 10.43, "density_g_per_cm3": 6.37, "formation_energy_eV_per_atom": -0.926, "band_gap_eV": 0.24, "least_direct_gap_eV": 0.38, "magnetic_order": "ferrimagnetic", "net_spin_moment_μB_per_formula_unit": 2.0, "largest_atomic_spin_moment_μB": 1.47}, "measured": ["Measured at 292 K: a = 5.109 Å and c = 13.767 Å (Becker and Berger, Acta Crystallographica E, 2006; COD 2211031). The relaxed volume is 0.5% larger. In the measured cell, the relaxed fractional coordinates put every atom within 0.09 Å of its measured place. One Te atom's 6 nearest O in the measured crystal lie at a mean of 1.94 Å, and in the relaxed one the same atoms lie at a mean of 2.01 Å. Either the calculation or the measurement may be at fault, since published coordinates are often much less sure than the cell."], "notes_on_the_results": {"notes": ["Relaxed Ni₃TeO₆: space group R3, 10 atoms in the primitive cell, 10.43 Å³ per atom, 6.37 g/cm³", "Neighbours: Ni1 has 6 O (3 at 2.01 and 3 at 2.06 Å) [NiO₆ octahedron, angles 83 to 100°]. Ni2 has 6 O (3 at 2.01 and 3 at 2.15 Å) [NiO₆ octahedron, angles 79 to 102°]. Ni3 has 6 O (3 at 2.01 and 3 at 2.10 Å) [NiO₆ octahedron, angles 79 to 101°]. Te has 6 O (3 at 1.98 and 3 at 2.04 Å) [TeO₆ octahedron, angles 82 to 100°]. O1 has 1 Te at 1.98 Å and 3 Ni (1 at 2.01, 1 at 2.06 and 1 at 2.15 Å). O2 has 3 Ni (2 at 2.01 and 1 at 2.10 Å) and 1 Te at 2.04 Å. The shortest Ni–Ni distance is 2.79 Å.", "Formation energy: −0.926 eV per atom, from ferromagnetic fcc Ni (space group Fm-3m), trigonal Te (space group P3_121) and O₂ molecules.", "Magnetism: ferrimagnetic, with a net moment of 2.00 μB per formula unit (μ₀M = 0.224 T). Spins are opposed in all of the Ni1–Ni2 pairs at 2.79 Å and in none of the Ni2–Ni3 pairs at 3.00 Å. The moments within atomic spheres, whose radii are about 0.4 of each atom's shortest bond and so grow with it, are Ni1 −1.33, Ni2 1.47, Ni3 1.41, O1 0.03, O2 0.09 μB.", "This is the lowest state found from 17 collinear starts. On the structure relaxed from parallel spins, rougher runs with fewer k-points give the states these energies in meV per Ni, by the share of pairs that are opposed: this order (all of Ni1–Ni2 at 2.81 Å, none of Ni2–Ni3 at 3.02 Å, all of Ni1–Ni2 at 3.45 Å and all of Ni1–Ni3 at 3.78 Å), −50; none of Ni1–Ni2 at 2.81 Å, none of Ni2–Ni3 at 3.02 Å, all of Ni1–Ni2 at 3.45 Å and all of Ni1–Ni3 at 3.78 Å, −45; none of Ni1–Ni2 at 2.81 Å, all of Ni2–Ni3 at 3.02 Å, none of Ni1–Ni2 at 3.45 Å and all of Ni1–Ni3 at 3.78 Å, −35; parallel, 0. With each relaxed and with the full k-points, this state lies 63 meV per Ni below parallel spins. The list leaves out further states, from −34 up.", "Band gap (optB86b-vdW): 0.24 eV, from the top of the valence bands at a point near k = (0, 0, 1.09) in the minority spin to the bottom of the conduction bands at Γ in the other. The least direct gap within one spin is 0.38 eV, at a point near k = (0, 0, 0.09). Here k is in the reciprocal axes of the conventional cell."]}, "run_times": {"this_calculation": ["VASP, optB86b-vdW single point, 10 runs (10 atoms): from 43 s (4×4×4 k-mesh, spin-polarised, light settings) to 2.9 min (6×6×6 k-mesh, spin-polarised) on 16 vCPUs, summing to 14 min.", "VASP, optB86b-vdW single point, 12 runs (20 atoms, spin-polarised, light settings): from 67 s (49 k-points) to 5.7 min (64 k-points) on 32 vCPUs (AMD EPYC), summing to 33 min.", "The learned potential PET-OMat, finite-difference Hessian to precondition DFT's relaxation, 3 runs: from 7 s to 9 s (both of those: 10 atoms) on 4 vCPUs (AMD EPYC), summing to 23 s.", "VASP, optB86b-vdW relaxation, 2 runs (10 atoms, 98 k-points, spin-polarised, 5 steps): 4.6 to 6.2 min each on 16 vCPUs (AMD EPYC).", "VASP, optB86b-vdW relaxation (20 atoms, 49 k-points, spin-polarised, 4 steps): 8.0 min on 32 vCPUs (AMD EPYC).", "VASP, optB86b-vdW single point with band energies (10 atoms, 6×6×6 k-mesh, bands at 265 k-points, spin-polarised): 7.4 min on 16 vCPUs (AMD EPYC).", "Together these used 30 vCPU-hours."]}}